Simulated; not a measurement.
{"formula": "Ca2CrAsO6", "space_group": "P2_1/m", "property": "altermagnetism and spin splitting", "method": {"name": "r²SCAN+U (U = 1 eV on Cr)", "program": "dft", "known_error": "Its classing of a given order agreed with a second analysis for all 137 antiferromagnets in our tests, and r²SCAN overstated the largest splitting by 40% in the one metal that we set against photoemission (Yang et al., arXiv:2405.12575)."}, "notes": ["In the calculated order, spins are opposed in all of the Cr–Cr pairs at 3.78 Å and in none at 5.27 Å. The real crystal's pattern can be another.", "The remaining notes are on the crystal's structure and ground state.", "In our tests on oxides, the gap in r²SCAN with a U missed measured ones by 0.5 eV on average, and was about as often too wide as too narrow.", "r²SCAN+U can choose the wrong magnetic order, or give one to a crystal that really has none."], "values": {"is_altermagnet": true, "largest_spin_moment_within_a_sphere_μB": 2.33, "wave_type": "d", "mean_splitting_in_the_top_1_eV_of_filled_states_eV": 0.01, "mean_splitting_in_the_bottom_1_eV_of_empty_states_eV": 0.017, "largest_splitting_in_those_filled_states_eV": 0.052, "is_clearly_below_other_sorts_of_order": true, "best_other_order_less_best_altermagnet_meV_per_magnetic_atom": 2.1}, "structure": {"cell": {"a": 5.267, "b": 7.567, "c": 5.312, "beta": 90.02}, "sites": [["Ca", "2e", 0.0127, 0.25, 0.4541], ["Ca", "2e", 0.5003, 0.25, 0.9637], ["Cr", "2a", 0, 0, 0], ["As", "2d", 0.5, 0, 0.5], ["O", "2e", 0.5788, 0.25, 0.5156], ["O", "2e", 0.9373, 0.25, 0.0132], ["O", "4f", 0.2233, 0.0368, 0.6945], ["O", "4f", 0.3082, 0.0366, 0.2222]], "relaxed_in": "r²SCAN+U (U = 1 eV on Cr)", "starting_structure": "a guess, made by putting other elements into a known structure and scaling its cell"}, "ground_state": {"method": "r²SCAN+U", "program": "dft", "energy_above_hull_meV_per_atom": 108, "magnetic_order": "antiferromagnetic"}, "notes_on_the_results": {"notes": ["It is an altermagnet, of d-wave type. No translation or inversion takes one spin's atoms to the other's, but a twofold screw rotation does. So the two spins' bands are split, with a sign that changes across two surfaces through Γ. Of the orders that were searched, the best that isn't an altermagnet lies 2.1 meV per Cr higher. That compares the best order of each sort on the structure and k-points of the search's rougher runs, and so leaves out what each gains by relaxing. An order that alternates from cell to cell is no altermagnet. For each of the 7 distinct ways to double the cell, the one that is most like this order was also run, with no atom moved from this order's own relaxed structure. The lowest of those, which alternates across the (100) planes, lies 2.3 meV per Cr higher. The energy that is given for the best other order counts the lowest of the doubled cells too.", "The splittings leave out spin–orbit coupling, and are between each band and the same band of the other spin at its k-point. A mean splitting is over a mesh of 1,009 k-points that is skewed to keep off the planes where symmetry allows no splitting. The largest splitting found in the top 1 eV of the filled states is 0.052 eV, between −0.13 and −0.08 eV from the valence top, at a point near k = (0.28, 0.22, −0.11). Bands are paired in order of energy, which understates a splitting where they cross. Here k is in the reciprocal axes of the conventional cell."]}, "run_times": {"this_property": ["r²SCAN+U single point with band energies (20 atoms, 200 k-points, bands at 504 k-points, spin-polarised): 64 s on 16 vCPUs (AMD EPYC).", "r²SCAN+U single point, 8 runs (spin-polarised): from 14 s (20 atoms, 96 k-points) to 44 s (40 atoms, 48 k-points) on 16 vCPUs (AMD EPYC), summing to 4.4 min.", "Together these used 87 vCPU-minutes."]}}